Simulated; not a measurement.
{"formula": "YFe", "space_group": "Cmcm", "property": "orbital make-up of the electronic states", "method": {"name": "r²SCAN, with Löwdin's projections of the states", "program": "our DFT code", "known_error": "In our tests on 61 crystals, our DFT code and VASP agreed within 0.05 eV on a centre and 1 point on a share nine times in ten, but another choice of orbitals often changes a share by 10 to 60% of itself, and typically moves a centre by 0.1 eV, or by 0.3 for an early metal's d and 0.7 for a metal's p."}, "notes": ["Our DFT code projects the states on free atoms' orbitals, made orthogonal by Löwdin's method, and our own script averages over energy, so counts and shares are approximate.", "A shell's centre is the mean energy of the middle 80% of its filled states, over all its element's atoms, and its marks are the means around their 10% and 90% points. Its count includes its share of the bonds, so a formally empty shell has one too.", "Energies are from the Fermi level, and states are counted down to −12 eV, or −17 for Y 4d. A shell may have gaps between its marks, so its centre is a mean and needn't be a level. Weight in a distant band can pull a mark far out, and the centre too.", "Densities of states are of both spins, and are converged to about 5%, except beside narrow peaks and in dips. Those at the Fermi level are averaged over about 0.1 eV, so beside a steep edge they take in its tail.", "The rest of the states lies in shells that aren't named, such as most elements' outer s, or in no orbital, as between the atoms. Most metals' empty p shells aren't projected on, so their neighbours' counts and shares take in part of that weight.", "The d shell of Y is wide enough to take in part of the neighbours' states, so its weight in the filled states and at the Fermi level can be too high.", "The remaining notes are on the crystal's structure and ground state.", "r²SCAN puts the magnetic metals Cr, Fe and Co too low in energy beside many of their compounds, so one that has been made can seem unstable, most of all where that element is among its competing phases.", "r²SCAN can give a metal moments that are too large, or that the real one lacks, and can choose the wrong order."], "structure": {"cell": {"a": 3.883, "b": 11.034, "c": 4.119}, "sites": [["Y", "4c", 0, 0.1462, 0.25], ["Fe", "4c", 0, 0.4419, 0.25]], "relaxed_in": "r²SCAN", "starting_structure": "a calculated one from the Open Quantum Materials Database"}, "values": {"filled_shells": {"Y 4d": {"electrons_per_atom": 2.2, "centre_eV": -1.66, "lower_mark_eV": -3.5, "upper_mark_eV": -0.4}, "Fe 3d": {"electrons_per_atom": 6.7, "centre_eV": -2.53, "lower_mark_eV": -3.8, "upper_mark_eV": -0.8}}, "states_at_the_fermi_level_per_eV_per_atom": 0.75, "mean_states_per_eV_per_atom_in_ranges_from_the_fermi_level": {"−1.5 to 0 eV": 1.09, "−0.3 to 0 eV": 0.54, "0 to 0.3 eV": 0.91, "0 to 1.5 eV": 1.24}, "shares_at_the_fermi_level_percent": {"Fe 3d": 48, "Y 4d": 38, "the rest": 14}, "states_at_the_fermi_level_per_eV_per_atom_of_its_element": {"Y 4d": 0.57, "Fe 3d": 0.72}}, "ground_state": {"method": "r²SCAN", "program": "our DFT code", "energy_above_hull_meV_per_atom": 126, "magnetic_order": "antiferromagnetic"}, "notes_on_the_results": {"notes": ["Within 1.5 eV of the Fermi level the density of states, per eV and atom and averaged over about 0.1 eV, is highest (1.68) at −0.85 eV. It stays above half of that from −1.48 to −0.38 eV. Within 1.5 eV of the Fermi level it is lowest (0.49) at −0.15 eV."]}, "run_times": {"this_property": ["Our DFT code, r²SCAN single point with density of states (8 atoms, 324 k-points, 1,632-point k-mesh for the density of states, spin-polarised): 89 s on 16 vCPUs (Intel Xeon)."]}}